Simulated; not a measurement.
{"formula": "Sr3Ru2O7", "space_group": "Ccce", "property": "electric field gradients and quadrupole couplings", "method": {"name": "r²SCAN", "program": "dft", "known_error": "In our tests on 74 crystals, none a known magnet or with a U, 83 quadrupole couplings lay typically 10% from the measured ones, but small ones can be far off, and in four salts with nearly degenerate d orbitals Fe's Mössbauer splittings were mostly 1.6 to 3 times too large."}, "notes": ["The gradients are for atoms at rest. Vzz is the tensor's principal value of largest size. A coupling is the size of eQVzz/h, for the isotope's tabulated quadrupole moment Q (Stone, IAEA, INDC(NDS)-0833, 2021). A site's number counts its element's sites in the structure's order.", "The gradients are those of the magnetic state, whose order, uneven filling of the orbitals or slight distortion can give a site a gradient or an asymmetry that the structure's symmetry forbids. Where it makes a site's atoms differ, the largest is given. An NQR line leaves out the hyperfine field of that order, which would split it.", "The remaining notes are on the crystal's structure and ground state.", "Without a U, r²SCAN can turn an insulating oxide or halide with moments into a metal.", "r²SCAN can give a metal moments that are too large, or that the real one lacks, and can choose the wrong order."], "caution": "Some of these results are doubtful; see the notes after them.", "structure": {"origin_choice": 2, "cell": {"a": 5.531, "b": 20.583, "c": 5.531}, "sites": [["Sr", "4a", 0, 0.25, 0.25], ["Sr", "8f", 0, 0.0644, 0.25], ["Ru", "8f", 0, 0.6531, 0.25], ["O", "4b", 0, 0.25, 0.75], ["O", "8f", 0, 0.5555, 0.25], ["O", "16i", 0.2142, 0.154, 0.036]], "relaxed_in": "r²SCAN", "starting_structure": "a calculated one from the Materials Project"}, "values": {"sites": {"Sr1": {"Vzz_1e21_V_per_m2": -2.86, "asymmetry": 0.01, "isotope": "87Sr", "quadrupole_coupling_size_MHz": 21.1, "highest_NQR_line_MHz": 3.52}, "Sr2": {"Vzz_1e21_V_per_m2": 5.83, "asymmetry": 0.97, "isotope": "87Sr", "quadrupole_coupling_size_MHz": 43.0, "highest_NQR_line_MHz": 6.6}, "Ru": {"Vzz_1e21_V_per_m2": null}, "O1": {"Vzz_1e21_V_per_m2": 8.37, "asymmetry": 0.02, "Vzz_axis": "along b (towards a neighbouring Ru)", "isotope": "17O", "quadrupole_coupling_size_MHz": 5.18, "highest_NQR_line_MHz": 1.55}, "O2": {"Vzz_1e21_V_per_m2": 6.56, "asymmetry": 0.01, "Vzz_axis": "along b (towards a neighbouring Ru)", "isotope": "17O", "quadrupole_coupling_size_MHz": 4.06, "highest_NQR_line_MHz": 1.22}, "O3": {"Vzz_1e21_V_per_m2": 9.9, "asymmetry": 0.11, "Vzz_axis": "towards a neighbouring Ru", "isotope": "17O", "quadrupole_coupling_size_MHz": 6.13, "highest_NQR_line_MHz": 1.83}}}, "ground_state": {"method": "r²SCAN", "program": "dft", "energy_above_hull_meV_per_atom": 0, "magnetic_order": "ferromagnetic", "kind_of_order_is_decided_in_this_method": false}, "notes_on_the_results": {"notes": ["In 10²¹ V/m², Vzz comes out as −0.47 (asymmetry 0.68) at Ru. That isn't given as a value, since it changes much with the k-points.", "By Löwdin's projections, O1's p orbital along the axis of Vzz holds 1.51 electrons, and the two across it 1.71 each on average; O2's p orbital along the axis of Vzz holds 1.53 electrons, and the two across it 1.71 each on average; O3's p orbital along the axis of Vzz holds 1.49 electrons, and the two across it 1.72 each on average. These counts move charge from anions to cations, so they compare only between sites with like neighbours, and to about 0.03 electron. They can explain a change of tens of percent in a gradient, but no smaller one.", "At Sr1 and Sr2, a coarser mesh of k-points may change the gradient by up to a quarter, or by 0.04 × 10²¹ V/m² where it is small.", "Where the asymmetry is near 1, Vzz's sign and axis say little.", "The remaining notes are on the crystal's structure and ground state.", "The magnetic order is undecided, since the lowest states are too close to rank with confidence.", "The ground state leaves out spin–orbit coupling, which is strong on Ru, and can change or remove the moments, and with them the order and any gap."]}, "run_times": {"this_property": ["r²SCAN single point with electric field gradients, 2 runs (24 atoms, spin-polarised): 66 s (270 k-points) and 98 s (576 k-points) on 16 vCPUs.", "r²SCAN single point (24 atoms, 320 k-points, spin-polarised): 94 s on 16 vCPUs (Intel Xeon).", "Together these used 69 vCPU-minutes."]}}